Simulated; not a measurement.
{"formula": "Cu2FeGeS4", "space_group": "I-42m", "property": "vacancy", "of": {"defect": "Fe vacancy", "charge": 0}, "method": {"name": "r²SCAN supercell, relaxed in a fixed cell", "program": "dft", "known_error": "In 25 pure metals the vacancy's energy was 0.3 eV from the measured one on average and up to 1.1 eV off, and five vacancies other than O's in compounds with a gap were 0.2 to 1.1 eV too low; no alloy or metallic compound was checked, and of magnetic compounds only two oxides, whose O vacancies were 0.3 and 0.9 eV too high."}, "notes": ["It is in an antiferromagnetic supercell of 64 atoms that repeats every 10.6 Å.", "In the compound the chemical potential of Fe is at most its element's, and wherever it is lower, the vacancy costs less by as much.", "This functional tends to spread holes that may really be localised, with a distortion and a deep level, and no starting structure was made to localise a single one.", "Only the neutral defect was calculated, though in a crystal with a gap a charged one may cost less.", "The remaining notes are on the crystal's structure and ground state.", "r²SCAN can choose the wrong magnetic order, or give one to a crystal that really has none."], "caution": "Some of these results are doubtful; see the notes after them.", "values": {"formation_energy_with_its_atom_put_in_its_element_eV": 1.44, "the_same_with_no_atom_moved_eV": 1.77, "element_as": "ferromagnetic bcc Fe (space group Im-3m)", "change_of_net_moment_muB": 3.8}, "structure": {"cell": {"a": 5.313, "c": 10.437}, "sites": [["Cu", "4d", 0, 0.5, 0.25], ["Fe", "2a", 0, 0, 0], ["Ge", "2b", 0, 0, 0.5], ["S", "8i", 0.2452, 0.2452, 0.3741]], "relaxed_in": "r²SCAN", "starting_structure": "a measured one from the Crystallography Open Database"}, "ground_state": {"method": "r²SCAN", "program": "dft", "energy_above_hull_meV_per_atom": 0, "magnetic_order": "antiferromagnetic"}, "notes_on_the_results": {"notes": ["Relaxing moves the nearest atoms: 4 S by 0.04 Å inwards.", "The crystal's gap in r²SCAN is 0.78 eV, and the vacancy leaves 2.0 holes in the valence band or near it. Electrons or holes crowd the band of so small a cell, and an estimate of that, 0.11 eV, has been taken off the energy. Even so, the vacancy's energy can lie 0.5 eV from a lone one's.", "A learned potential (PET-OMat) gave DFT its first guess, and found no other low minimum by pushing the atoms around this vacancy. Three further starting structures for DFT had a new bond between two of the vacancy's anions, or one anion moved into the empty site. Those gave no clearly lower form. Also relaxed: the same site from a starting structure with an anion in the empty site, 1.71 eV higher (its largest move is S's 0.80 Å and its shortest new contact is S–S at 2.18 Å).", "The remaining notes are on the crystal's structure and ground state.", "Without a U, the gap in r²SCAN of a compound with moments on an open d shell can be several times too narrow."]}, "run_times": {"this_property": ["The learned potential PET-OMat, relaxations of a supercell with a vacancy (63 atoms, 1 defect position): 30 s on 16 vCPUs (AMD EPYC).", "r²SCAN relaxation in a fixed cell, 5 runs (3×3×3 k-mesh, spin-polarised): from 96 s (63 atoms, 4 steps) to 7.8 min (63 atoms, 12 steps) on 16 vCPUs (AMD EPYC), summing to 24 min.", "r²SCAN single point, 7 runs (spin-polarised): from 13 s (16 atoms, 108 k-points) to 3.5 min (63 atoms, 36 k-points) on 16 vCPUs (AMD EPYC), summing to 16 min.", "Together these used 11 vCPU-hours.", "Its runs, timed or not, include those on the perfect crystal, but not any shared ones behind its element's energy."]}}